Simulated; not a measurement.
{"formula": "In2S3", "space_group": "Cmc2_1", "property": "Pockels effect", "method": {"name": "r²SCAN perturbation theory for χ⁽²⁾, the Raman tensors and the Born charges, and r²SCAN+rVV10 finite displacements for the vibrations at Γ, in a clamped cell at 0 K and at low optical frequency", "program": "The DFT code, with our own scripts for combining those by Veithen, Gonze and Ghosez's formula", "known_error": "In our tests on ten bulk crystals with gaps over 1.5 eV in r²SCAN, a main entry was typically 16% from the measured one and 0.6 to 1.3 times it, but three or four times off against films of AlN and GaN, and other entries were rougher."}, "notes": ["r is in Voigt's notation, with x, y and z along a, b and c. Symmetry gives the entries that aren't listed, and all change sign in the inverted crystal.", "Each largest value is over all polarisations of the light and directions of the field. The field's sense, which isn't given, is the one that makes r positive, and its parts' signs follow that.", "A field E changes the refractive index n by −n³rE/2.", "The remaining notes are on the crystal's structure and ground state.", "The gap in r²SCAN+rVV10 is typically 20 to 30% too narrow, by our tests."], "values": {"largest_r_pm_per_V": 2.66, "largest_n3r_pm_per_V": 33.2, "largest_n3r_over_the_permittivity_along_the_field_pm_per_V": 2.49, "of_the_largest_r": {"light_polarised": "along b", "field": "along c", "electrons_part_pm_per_V": 0.97, "ions_part_pm_per_V": 1.69, "clamped_permittivity_along_the_field": 13.3, "vibrations_that_give_most": [{"frequency_cm-1": 243, "part_pm_per_V": 2.76, "kinetic_energy": "65% on S and 35% on In"}, {"frequency_cm-1": 113, "part_pm_per_V": 1.82, "kinetic_energy": "71% on In and 29% on S"}, {"frequency_cm-1": 199, "part_pm_per_V": -1.61, "kinetic_energy": "79% on S and 21% on In"}]}, "r_pm_per_V": {"r23": 2.66, "r33": -1.44, "r42": 0.91, "r51": -0.77, "r13": -0.12}, "electrons_parts_pm_per_V": {"r23": 0.97, "r33": -0.67, "r42": 0.76, "r51": 0.05, "r13": 0.05}, "ions_parts_pm_per_V": {"r23": 1.69, "r33": -0.77, "r42": 0.14, "r51": -0.82, "r13": -0.18}, "refractive_indices_for_light_polarised": {"along a": 2.55, "along b": 2.318, "along c": 2.615}}, "measured": ["Measured on In2S3 (γ, P-3m1): refractive index 2.84 (300 K, Sb-doped).", "Measured on In2S3 (γ, P-3m1): refractive index 3.06 (300 K, As-doped)."], "structure": {"cell": {"a": 3.947, "b": 18.92, "c": 6.377}, "sites": [["In", "4a", 0, 0.1125, 0], ["In", "4a", 0, 0.3326, 0.0503], ["S", "4a", 0, 0.1019, 0.3769], ["S", "4a", 0, 0.2262, 0.7887], ["S", "4a", 0, 0.4382, 0.3229]], "relaxed_in": "r²SCAN+rVV10", "starting_structure": "a calculated one from the Alexandria database"}, "ground_state": {"method": "r²SCAN+rVV10", "program": "dft", "energy_above_hull_meV_per_atom": 20, "magnetic_order": "none"}, "notes_on_the_results": {"notes": ["The electrons' response keeps r²SCAN's own gap, which is about 1.8 eV on its k-mesh, though a mesh can miss the band edges. The cell is clamped, as above its acoustic resonances, so the part that a piezoelectric strain adds is left out.", "The product n³r is largest for about the same light and field as r.", "The ratio of n³r to the clamped permittivity along the field is largest for about the same light and field as r.", "The remaining notes are on the crystal's structure and ground state.", "The crystal lies 20 meV per atom above another structure of this formula, a measured one (COD 4000813) in space group I4_1/amd."]}, "run_times": {"this_property": ["r²SCAN DFPT Raman tensors and χ⁽²⁾ with their ground state (10 atoms, 36 k-points, 288-point k-mesh for the density and further k-points of its own for the field's response): 2.9 min on 16 vCPUs (AMD EPYC).", "r²SCAN+rVV10 finite-difference Γ-point phonons with their ground state (10 atoms, 60 k-points): 48 s on 16 vCPUs (AMD EPYC).", "r²SCAN DFPT permittivity and Born charges with their ground state (10 atoms, 60 k-points, further k-points of its own for the field's response): 35 s on 16 vCPUs (AMD EPYC).", "Together these used 69 vCPU-minutes."]}}